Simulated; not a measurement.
{"formula": "Fe3Rh2Ir6", "space_group": "P-1", "property": "altermagnetism and spin splitting", "method": {"name": "r²SCAN", "program": "dft", "known_error": "Its classing of a given order agreed with a second analysis for all 137 antiferromagnets in our tests, so it is as sure as the calculated order and structure."}, "notes": ["In the calculated order, spins are parallel out to 2.75 Å, and opposed in all of the Fe2–Fe2 pairs at 3.76 Å and in none of the Fe1–Fe2 pairs at 3.80 Å. An element's sites are numbered as they come in the structure. The real crystal's pattern can be another.", "The values leave out spin–orbit coupling.", "The remaining notes are on the crystal's structure and ground state.", "r²SCAN puts the magnetic metals Cr, Fe and Co too low in energy beside many of their compounds, so one that has been made can seem unstable, most of all where that element is among its competing phases.", "r²SCAN can give a metal moments that are too large, or that the real one lacks, and can choose the wrong order."], "values": {"is_altermagnet": false, "largest_spin_moment_within_a_sphere_μB": 3.22}, "structure": {"cell": {"a": 4.623, "b": 6.046, "c": 6.011, "alpha": 107.57, "beta": 104.84, "gamma": 98.31}, "sites": [["Fe", "1a", 0, 0, 0], ["Fe", "2i", 0.0922, 0.8137, 0.3633], ["Rh", "2i", 0.2698, 0.4526, 0.0893], ["Ir", "2i", 0.1855, 0.6415, 0.7252], ["Ir", "2i", 0.3521, 0.2669, 0.45], ["Ir", "2i", 0.4576, 0.0917, 0.8144]], "relaxed_in": "r²SCAN", "starting_structure": "a calculated one from the Alexandria database"}, "ground_state": {"method": "r²SCAN", "program": "dft", "energy_above_hull_meV_per_atom": 48, "magnetic_order": "antiferromagnetic"}, "notes_on_the_results": {"notes": ["It isn't an altermagnet, since a translation takes one spin's atoms to the other's, which makes the two spins' bands the same at every k-point. None of the orders that were searched is one."]}}